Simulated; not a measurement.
{"formula": "B6O", "space_group": "R-3m", "property": "the elastic constants, and the bulk, shear and Young's moduli", "method": {"name": "small strains, starting from the crystal as relaxed in BEEF-vdW", "program": "VASP 6.6.1", "run_in": "BEEF-vdW", "as_run": ["VASP strained the relaxed crystal, in BEEF-vdW."], "in_general": "The cell is strained slightly along each independent direction, its atoms are relaxed, and the elastic constants are read from the stresses, in the ground state's own method and magnetic order. The moduli are Hill's means for a dense polycrystal at 0 K. They say how a perfect crystal gives at first, and nothing of when it yields or breaks. Our DFT code, VASP or ABINIT gives the forces and stresses, and our own scripts fit the constants to them. Outside our DFT code they also relax the atoms, and they correct VASP's stress for its cutoff."}, "notes": ["VASP strained the relaxed crystal, in BEEF-vdW."], "structure": {"cell": {"a": 5.397, "c": 12.318}, "sites": [["B", "18h", 0.1104, 0.8896, 0.3872], ["B", "18h", 0.1585, 0.8415, 0.1404], ["O", "6c", 0, 0, 0.1217]], "relaxed_in": "BEEF-vdW", "starting_structure": "a measured one from the Crystallography Open Database"}, "values": {"bulk_modulus_in_GPa": 226, "shear_modulus_in_GPa": 209, "Young's_modulus_in_GPa": 480}, "notes_on_the_results": {"notes": ["Elastic constants in GPa (atoms relaxed under strains of about 1%, x along a and y in the plane of a and b): C₁₁ = 583, C₁₂ = 118, C₁₃ = 49.3, C₃₃ = 463, C₄₄ = 179, C₁₄ = 22.5.", "A polycrystal, by Hill's mean: bulk modulus 226 GPa, shear modulus 209 GPa, Young's modulus 480 GPa, Poisson's ratio 0.15."]}, "run_times": {"this_calculation": ["The learned potential PET-OMat, finite-difference Hessian to precondition DFT's relaxation, 4 runs (14 atoms): 10 to 11 s each on 4 vCPUs (Intel Xeon), summing to 41 s.", "VASP, BEEF-vdW relaxation in a fixed cell for the elastic constants, 4 runs (14 atoms, 243 k-points, 3 steps): 2.5 to 3.6 min each on 16 vCPUs, summing to 12 min.", "Together these used 3.3 vCPU-hours."]}}